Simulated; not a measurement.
{"formula": "Ag3In", "space_group": "Pmmn", "property": "electric field gradients and quadrupole couplings", "method": {"name": "r²SCAN", "program": "dft", "known_error": "In our tests on 74 crystals, 83 quadrupole couplings of various elements lay typically 10% from the measured ones, and within 25% four times in five, though small ones can be far off."}, "notes": ["The gradients are for atoms at rest. Vzz is the tensor's principal value of largest size. A coupling is the size of eQVzz/h, for the isotope's tabulated quadrupole moment Q (Stone, IAEA, INDC(NDS)-0833, 2021). A site's number counts its element's sites in the structure's order.", "Spin–orbit coupling is left out, which can move the gradients at and beside In. In our tests it moved some heavy elements' by next to nothing, and Bi's in Bi₂Se₃ by over half."], "caution": "Some of these results are doubtful; see the notes after them.", "structure": {"origin_choice": 2, "cell": {"a": 4.81, "b": 5.97, "c": 5.107}, "sites": [["Ag", "2a", 0.25, 0.25, 0.1719], ["Ag", "4e", 0.25, 0.0006, 0.6668], ["In", "2b", 0.25, 0.75, 0.1704]], "relaxed_in": "r²SCAN", "starting_structure": "a calculated one from the Alexandria database"}, "values": {"sites": {"Ag1": {"Vzz_1e21_V_per_m2": -0.71, "asymmetry": 0.78}, "Ag2": {"Vzz_1e21_V_per_m2": 0.71, "asymmetry": 0.79}, "In": {"Vzz_1e21_V_per_m2": -0.44, "asymmetry": 0.77, "Vzz_axis": "along a", "isotope": "115In", "quadrupole_coupling_size_MHz": 8.22, "highest_NQR_line_MHz": 1.3}}}, "ground_state": {"method": "r²SCAN", "program": "dft", "energy_above_hull_meV_per_atom": 0, "magnetic_order": "none"}, "notes_on_the_results": {"notes": ["At In, a coarser mesh of k-points changes the gradient by 8%.", "By Löwdin's projections, In's p orbital along the axis of Vzz holds 0.92 electrons, and the two across it 0.91 each on average. These counts move charge from anions to cations, so they compare only between sites with like neighbours, and to about 0.03 electron. In our tests an imbalance of under 0.2 electron followed the gradient poorly.", "At Ag1 and Ag2, a coarser mesh of k-points may change the gradient by up to a quarter, or by 0.04 × 10²¹ V/m² where it is small."]}, "run_times": {"this_property": ["r²SCAN single point with electric field gradients, 2 runs (8 atoms): 14 s (1,260 k-points) and 22 s (2,640 k-points) on 16 vCPUs.", "r²SCAN single point (8 atoms, 588 k-points): 32 s on 4 vCPUs (AMD EPYC).", "Together these used 12 vCPU-minutes."]}}